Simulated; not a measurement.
{"formula": "KCuNpS3", "space_group": "Cmcm", "property": "surface energy and band edges", "of": {"face": "(0 0 1)", "termination": "half a plane of KCuS, with S at 1.91 Å beneath it as cut"}, "method": {"name": "r²SCAN on a slab", "program": "dft"}, "notes": ["The cut leaves half of one plane on each side, and a face that ends in a whole plane can have very different values.", "The cut breaks 10.8 K–S (3.33 to 3.65 Å), 3.6 Cu–S (2.29 Å) and 3.6 Np–S (2.71 Å) bonds per nm², besides 7.2 Cu–Np (3.29 Å) contacts, for the two new faces together.", "The slab is bare and stoichiometric. A learned potential (PET-OMat) chose its cut and starting positions, from which r²SCAN relaxed it.", "The values leave out spin–orbit coupling.", "The remaining notes are on the crystal's structure and ground state.", "A partly filled 5f shell has several states in r²SCAN, and a calculation can end in one that is up to 0.1 eV per atom above the lowest, with another gap and another ranking of the magnetic orders.", "The ground state's moments on neptunium are the spins alone, without the orbital moments that spin–orbit coupling brings. The real moments on neptunium, and their order, may be quite different, or they may vanish.", "r²SCAN puts the filled 5f levels of neptunium too high and the empty ones too low, so the real gap may be much wider than r²SCAN's.", "r²SCAN can choose the wrong magnetic order, or give one to a crystal that really has none."], "caution": "Some of these results are doubtful; see the notes after them.", "structure": {"cell": {"a": 3.982, "b": 13.916, "c": 10.31}, "sites": [["K", "4c", 0, 0.2569, 0.25], ["Cu", "4c", 0, 0.5329, 0.25], ["Np", "4a", 0, 0, 0], ["S", "4c", 0, 0.939, 0.25], ["S", "8f", 0, 0.3768, 0.5644]], "relaxed_in": "r²SCAN", "starting_structure": "a measured one from the Crystallography Open Database", "slab": {"atoms": 48, "thickness_A": 20.6, "surface_cell": {"a": 3.98, "b": 13.92, "gamma": 90.0}}}, "values": {"surface_energy_J_per_m2": null, "ionisation_energy_eV": null, "electron_affinity_eV": null}, "ground_state": {"method": "r²SCAN", "program": "dft", "energy_above_hull_meV_per_atom": 0, "magnetic_order": "ferromagnetic", "kind_of_order_is_decided_in_this_method": false}, "notes_on_the_results": {"notes": ["The slab, or the cell that it's set against, may not have kept the crystal's state of spins and orbitals, since the slab has under a quarter of that cell's gap. So its figures are unreliable, and none is given as a value.", "The remaining notes are on the crystal's structure and ground state.", "The magnetic order is undecided, since the states that were compared may fill their orbitals differently.", "An earlier run with moments ended about 31 meV per atom below the ground state that is given, in a state of the electrons that the final runs didn't find again. So the crystal's energy is probably too high by about that, and the differences between its magnetic orders are in doubt."], "on_the_method": {"known_error": "None applies, since it gives no value."}}, "run_times": {"this_property": ["The learned potential PET-OMat, first guess at the structure, which DFT may not use (12 atoms): 10 s on 4 vCPUs (AMD EPYC).", "The learned potential PET-OMat, screening and relaxations of candidate slabs, 3 runs (at most 96 atoms): from 44 s (1 face) to 5.4 min (14 faces) on 16 vCPUs (AMD EPYC), summing to 7.0 min.", "r²SCAN relaxation in a fixed cell, 9 runs (spin-polarised, cell with vacuum): from 4.7 min (24 atoms, 18 k-points, 4 steps) to 67 min (48 atoms, 30 k-points, 4 steps) on 16 vCPUs (AMD EPYC), summing to 3.3 h.", "r²SCAN relaxation in a fixed cell (36 atoms, 12 k-points, spin-polarised, cell with vacuum, 6 steps): 55 min on 32 vCPUs (AMD EPYC).", "r²SCAN single point, 11 runs (spin-polarised): from 2.1 min (24 atoms, 24 k-points, cell with vacuum) to 90 min (48 atoms, 56 k-points, cell with vacuum) on 16 vCPUs, summing to 3.3 h.", "r²SCAN single point, 4 runs (spin-polarised): from 2.4 min (12 atoms, 120 k-points) to 5.7 min (24 atoms, 10 k-points, cell with vacuum) on 4 vCPUs (AMD EPYC), summing to 16 min.", "r²SCAN single point (36 atoms, 56 k-points, spin-polarised, cell with vacuum): 37 min on 32 vCPUs (Intel Xeon).", "r²SCAN single point with band energies, 3 runs (36 atoms, spin-polarised, cell with vacuum): from 5.0 min to 21 min (both of those: 24 k-points, bands at 21 k-points) on 16 vCPUs (AMD EPYC), summing to 45 min.", "r²SCAN single point with band energies, 2 runs (12 atoms, bands at 1 k-point, spin-polarised): 57 s (24 k-points) and 5.6 min (96 k-points) on 4 vCPUs (AMD EPYC).", "HSE06 single point with band energies, 2 runs (12 atoms, 24 k-points, bands at 3 k-points, spin-polarised): 4.9 to 5.0 min each on 16 vCPUs (AMD EPYC).", "PBEsol+U single point, 2 runs (12 atoms, 12 k-points, spin-polarised): 11 to 27 s each on 4 vCPUs (AMD EPYC).", "PBEsol+U search for the lowest filling of the orbitals (12 atoms, 12 k-points, spin-polarised, light settings): 2.3 min on 4 vCPUs (AMD EPYC).", "HSE06 single point, with its SCF unconverged, 6 runs (24 atoms, spin-polarised, cell with vacuum): from 3.5 min (15 k-points) to 6.9 min (10 k-points) on 16 vCPUs (AMD EPYC), summing to 31 min.", "r²SCAN relaxation in a fixed cell, with its SCF unconverged (36 atoms, 12 k-points, spin-polarised, cell with vacuum, 4 steps): 20 min on 16 vCPUs (AMD EPYC).", "r²SCAN single point, with its SCF unconverged (36 atoms, 56 k-points, spin-polarised, cell with vacuum): 29 min on 16 vCPUs (AMD EPYC).", "Together these used 193 vCPU-hours.", "These runs were for 5 cuts of its faces together."]}}